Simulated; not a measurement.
{"formula": "MnSn2F6", "space_group": "C2/c", "property": "magnetic ordering temperature, exchange couplings and magnons", "method": {"name": "r²SCAN+U (U = 1.7 eV on Mn) fit to collinear orders' energies, with a classical Monte Carlo", "program": "The DFT code and UppASD 6.0.2", "known_error": "On oxides and fluorides with a U it was mostly too low, and came within a quarter of the measured ordering temperature for 7 of 9 in our first test but only 1 of 11 in a second, where it gave 0.1 to 2 times the measured one, and it was far too high for a ferromagnetic iodide."}, "notes": ["These values belong to the calculated collinear order, which may well not be the real one, and another order would have others.", "The couplings are from the energies of collinear orders, with the relaxed crystal held. 10 runs were made, in cells of up to 36 atoms. The k-meshes have 18 to 36 points.", "The model leaves out anisotropy, which can hold a collinear order against a small gain.", "The Curie–Weiss temperature is much rougher than an ordering temperature, and can have the wrong sign where couplings compete.", "A coupling's neighbours are the number of such pairs that an atom of its first site has, on average.", "With the same couplings, quantum spins S would have mean-field and Curie–Weiss temperatures (S + 1)/S times as large as these classical ones.", "With a U the couplings and magnons may still be too strong. Classical spins order too low, which can hide that in the temperature.", "The values leave out spin–orbit coupling.", "The remaining notes are on the crystal's structure and ground state.", "In our tests on five chlorides and bromides, the gap in r²SCAN with a U was up to 1.5 eV too narrow. We have tested no fluoride, whose gap may be several eV too narrow.", "r²SCAN+U can choose the wrong magnetic order, or give one to a crystal that really has none."], "caution": "Some of these results are doubtful; see the notes after them.", "values": {"curie_temperature_K": null, "mean_field_temperature_K": null, "curie_weiss_temperature_K": 2.6, "model_keeps_the_order": false, "magnon_bandwidth_meV": null, "mean_spins_with_what_they_induce_μB": {"Mn": 5.0}, "chief_couplings": [{"pair": "Mn–Mn", "distance_Å": 3.37, "neighbours": 2, "J_meV": 0.47}, {"pair": "Mn–Mn", "distance_Å": 5.68, "neighbours": 2, "J_meV": -0.06}, {"pair": "Mn–Mn", "distance_Å": 6.39, "neighbours": 2, "J_meV": -0.08}]}, "structure": {"cell": {"a": 10.509, "b": 11.759, "c": 5.676, "beta": 112.1}, "sites": [["Mn", "4e", 0, 0.0775, 0.25], ["Sn", "8f", 0.1916, 0.3747, 0.2275], ["F", "8f", 0.1363, 0.0017, 0.1015], ["F", "8f", 0.1315, 0.2038, 0.4492], ["F", "8f", 0.1266, 0.4468, 0.488]], "relaxed_in": "r²SCAN+U (U = 1.7 eV on Mn)", "starting_structure": "a calculated one from the Alexandria database"}, "ground_state": {"method": "r²SCAN+U", "program": "dft", "energy_above_hull_meV_per_atom": 47, "magnetic_order": "ferromagnetic", "kind_of_order_is_decided_in_this_method": false}, "notes_on_the_results": {"notes": ["They are fitted to E = −Σ J e·e over pairs of unit vectors, so a positive J favours parallel spins. There are 3 couplings, out to 6.4 Å, which take in those of longer bonds. The fit misses the energies by 0.01 meV per spin, where those energies span 1.1 meV per spin. One of the orders lies 0.16 meV per spin below the calculated order.", "All of one atom's couplings add up to: Mn +0.67 meV.", "Cooled in UppASD, the model ends in another collinear order, 0.16 meV per spin below this order. That gain is 32.4% of the cooled state's energy. In that state the Mn–Mn pairs at 6.39 Å that are parallel in this order have a mean cosine of −1.00.", "In a classical Monte Carlo (UppASD) the cooled state orders at 1.6 K, against 3.8 K in mean field. Since that state isn't the collinear order that was calculated, neither of its temperatures is given as a value.", "The remaining notes are on the crystal's structure and ground state.", "The magnetic order is undecided, since the lowest states are too close to rank with confidence.", "The gap depends on the order: in r²SCAN+U and on the same k-points, another state, with opposed spins and no net moment, has a gap that is 0.13 eV wider."]}, "run_times": {"this_property": ["r²SCAN+U single point, 2 runs (18 atoms, 36 k-points, spin-polarised): 19 to 29 s each on 4 vCPUs (AMD EPYC).", "r²SCAN+U single point, 8 runs (36 atoms, spin-polarised): from 13 s (20 k-points) to 19 s (18 k-points) on 16 vCPUs (AMD EPYC), summing to 2.0 min.", "UppASD, classical Heisenberg Monte Carlo temperature scan with the model's ground state (2 spins and 6 couplings per cell, supercells of some thousands of spins): 21 s on 16 vCPUs (Intel Xeon).", "Together these used 42 vCPU-minutes."]}}